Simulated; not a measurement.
{"formula": "RbHoSe2", "space_group": "R-3m", "property": "band gap under pressure", "method": {"name": "r²SCAN+rVV10, from cells of slightly less and more volume with the shape and atoms relaxed, at 0 K", "program": "our DFT code", "known_error": "In our tests of r²SCAN on nine mostly stiff crystals without moments, the gap's dE/d ln V was on average 1.0 eV from the measured one and its dE/dP 7 meV per GPa, though a soft crystal's error per GPa can be many times that; none of those tests used our PAW files with 4f in the core."}, "notes": ["With 4f held in the core, the band edges are those of the other electrons, and the real crystal may have a 4f level between them.", "The remaining notes are on the crystal's structure and ground state.", "Ho is calculated as trivalent, with its 4f electrons held in the core, so their moment and levels are left out. Its PAW file is pslibrary's, regenerated with an added f projector that was set by agreement with VASP.", "The gap in r²SCAN+rVV10 is usually too narrow, but the 4f levels that are left out, above all Pr's and Tb's, can really lie inside a wide gap, and make the real one narrower still."], "structure": {"cell": {"a": 4.168, "c": 23.672}, "sites": [["Rb", "3a", 0, 0, 0], ["Ho", "3b", 0, 0, 0.5], ["Se", "6c", 0, 0, 0.2321]], "relaxed_in": "r²SCAN+rVV10", "starting_structure": "a measured one from the Crystallography Open Database"}, "values": {"gap_slope_with_pressure_meV_per_GPa": -56.0, "gap_slope_with_log_volume_eV": 2.39, "least_direct_gap_slope_with_log_volume_eV": 2.33, "hydrostatic_bulk_modulus_GPa": 42.8}, "ground_state": {"method": "r²SCAN+rVV10", "program": "our DFT code", "energy_above_hull_meV_per_atom": 0, "band_gap_eV": 2.25, "magnetic_order_without_4f_moments": "none"}, "notes_on_the_results": {"notes": ["With 2% less and more volume (steps of 0.02 in ln V), and the shape and atoms relaxed, the pressure changes by +0.90 and −0.81 GPa, which is a bulk modulus of 42.8 GPa. Each 1% of volume changes a by 0.33% and c by 0.35%.", "The r²SCAN+rVV10 gap changes by −49 meV when squeezed and by +47 meV when stretched, so dE/d ln V is 2.39 eV and dE/dP is −56.0 meV per GPa.", "The least direct gap changes by −47 meV when squeezed and by +46 meV when stretched, so its dE/d ln V is 2.33 eV and its dE/dP is −54.5 meV per GPa."]}, "run_times": {"this_property": ["Our DFT code, r²SCAN+rVV10 relaxation in a fixed cell, 5 runs (4 atoms, 392 k-points): from 11 s (1 step) to 18 s (3 steps) on 4 vCPUs (AMD EPYC), summing to 76 s.", "Our DFT code, r²SCAN+rVV10 single point with band energies, 3 runs (4 atoms, 100 k-points, bands at 39 k-points): 9 s each on 4 vCPUs (AMD EPYC), summing to 27 s.", "Together these used 6.9 vCPU-minutes."]}}